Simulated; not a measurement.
{"formula": "Ti3Fe2Rh", "space_group": "P4/mmm", "property": "optical response and colour of a metal", "method": {"name": "r²SCAN", "program": "dft", "known_error": "In our tests on 21 metals, its reflectance near 633 nm missed the measured one by 4 percentage points in the median, but by 19 to 28 in copper, TiN and AuAl₂, and in an earlier test by 38 in VN."}, "notes": ["The spectrum is that of independent particles, without local fields or spin–orbit coupling. The free electrons' damping isn't calculated, but taken as 0.1 eV. The transitions between bands are smeared by 0.1 eV, and their lifetimes, which would smooth peaks and dips, are left out.", "A reflectance is a flat surface's at normal incidence, and the colour is that of its mirror reflection in daylight. They and ε are means over polarisations. The film is free-standing and has that mean ε, and the sunlight is AM1.5G. The sphere is far smaller than the wavelength, and a value for a range is a mean over photon energy. The dip is the lowest clear local minimum from 390 to 750 nm, and its place is only rough.", "These are the figures of the magnetic order that is given, and can change much with that order. The plasma energy and colour can be far off if the moments are false.", "The lowest plasmon is taken as the first energy at which ε₁ rises through zero with an ε₂ under 2, or under 5 if that zero is sharp. The strongest peak of energy loss can lie far higher. Over 8 eV ε₁ often grazes zero, so the plasmon can be many eV wide, and another zero could have counted. Its energy hasn't been tested against measurement.", "The remaining notes are on the crystal's structure and ground state.", "r²SCAN can give a metal moments that are too large, or that the real one lacks, and can choose the wrong order."], "structure": {"cell": {"a": 3.006, "c": 9.128}, "sites": [["Ti", "1a", 0, 0, 0], ["Ti", "2g", 0, 0, 0.321], ["Fe", "2h", 0.5, 0.5, 0.1665], ["Rh", "1d", 0.5, 0.5, 0.5]], "relaxed_in": "r²SCAN", "starting_structure": "a calculated one from the Alexandria database"}, "values": {"unscreened_plasma_energy_of_free_electrons_eV": 4.32, "polarisation_of_plasmon_and_onset": "none, as they are those of the mean ε", "lowest_plasmon_eV": 14.18, "interband_onset_eV": null, "reflectance_percent": {"450 nm": 48, "550 nm": 50, "633 nm": 56, "650 nm": 57}, "permittivity_at_633_nm": {"ε1": 0.41, "ε2": 23}, "dip_in_reflectance": {"wavelength_nm": 460, "reflectance_percent": 48}, "interband_ε2": {"0.5 eV": 40, "0.75 eV": 38, "1 eV": 38, "1.25 eV": 28, "1.5 eV": 29, "2 eV": 22, "3 eV": 21, "5 eV": 12}, "colour_CIELAB": {"L*": 77, "a*": 3, "b*": 2, "C*": 4}, "sunlight_absorbed_by_an_opaque_piece_percent": 43, "daylight_through_a_10_nm_film_percent": 23, "width_of_hyperbolic_range_eV": 0.0, "absorption_of_a_small_sphere_in_water_um2_per_um3": {"400 to 700 nm": 11, "700 to 1350 nm": 4.3}, "mean_interband_ε2_from_800_to_2500_nm": 35}, "ground_state": {"method": "r²SCAN", "program": "dft", "energy_above_hull_meV_per_atom": 0, "magnetic_order": "ferrimagnetic"}, "notes_on_the_results": {"notes": ["The free electrons' plasma energy is 4.32 eV (4.3 across c and 4.4 along c). The mean ε₁ first rises through zero at 0.75 eV, but with an ε₂ of 42 that is too damped to count as a plasmon. The lowest zero that is sharp, or has little loss, is the plasmon at 14.18 eV.", "Up to 8 eV, the mean ε₂ of the transitions between bands has a local peak of 24 at 3.5 eV. It is already over 1 at 0.3 eV, the lowest energy that is looked at, so no onset is given. A clear window, in which it stays under 1 just above the plasmon, is looked for only where the plasmon lies under 5 eV.", "At 633 nm, by axis, ε is −0.36 + 23i across c and 1.9 + 23i along c.", "The absorption of a small sphere of it in water has no strong, clear peak between 0.5 and 5 eV, but rises to 39 μm² per μm³ by 5 eV. The sphere's plasmon needs ε₁ near −3.5 and a small ε₂.", "From 0.94 eV to 1.24 eV, ε₁ is negative for one polarisation and positive for another, and that is the widest of several such stretches. But to count as hyperbolic it has to be larger in size than ε₂ in both, and no such range is 0.05 eV wide. Within that stretch it comes nearest at 1.04 eV, where ε is −3.8 + 41i across c and 3.1 + 30i along c."]}, "run_times": {"this_property": ["r²SCAN single point with independent-particle optics (6 atoms, 1,024 k-points, 102 bands, k·p interpolation between the k-points, spin-polarised): 2.1 min on 4 vCPUs (AMD EPYC)."]}}